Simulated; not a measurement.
{"formula": "ReCl3", "space_group": "R-3m", "property": "phonon spectrum", "method": {"name": "harmonic phonons by finite displacements in r²SCAN+rVV10", "program": "The DFT code for the forces and phonopy 4.13 for the interpolation, with our own scripts for the force constants and sums", "known_error": "In our tests of r²SCAN on insulators without moments, the highest optical frequency at Γ, without any longitudinal shift, was typically 1.3% from the measured one (91 crystals) and the entropy at 298 K 1.2% (62), with nine in ten within about 6 and 4%, but one soft polar mode was 30% too low."}, "notes": ["The force constants are from frozen waves at 4 distinct wavevectors, on a superlattice that is at least 17 Å across.", "The LO–TO splitting is from Born charges and ε∞ found by perturbation theory with r²SCAN.", "The optical frequencies at Γ are without the shift of the longitudinal modes.", "The sums over the modes are given whether or not the crystal survives to each temperature, and leave out anharmonicity and thermal expansion.", "An instability between the calculated wavevectors could be missed, as could a weak one to a uniform strain.", "The Debye temperature is that of a Debye spectrum with the same mean frequency, and can lie far from the usual one, which rests on the sound waves.", "Wavevectors q are in the reciprocal axes of the conventional cell.", "The values leave out spin–orbit coupling."], "caution": "Some of these results are doubtful; see the notes after them.", "values": {"has_imaginary_modes": false, "highest_frequency_cm-1": 399, "optical_frequencies_at_gamma_cm-1": [26, 61, 61, 66, 66, 75, 75, 77, 84, 125, 130, 130, 136, 136, 138, 144, 144, 151, 151, 159, 160, 166, 166, 167, 167, 170, 174, 177, 178, 181, 181, 182, 182, 197, 197, 208, 208, 218, 218, 224, 226, 228, 235, 235, 237, 237, 238, 238, 261, 278, 288, 313, 315, 315, 325, 325, 326, 351, 351, 356, 356, 360, 360, 375, 375, 379, 379, 387, 388], "highest_longitudinal_frequency_at_gamma_cm-1": 399, "frequencies_at_zone_boundary_cm-1": {"q = (0, 1/2, 1)": [15, 22, 30, 44, 53, 53, 61, 65, 69, 79, 82, 82, 126, 129, 131, 135, 138, 138, 146, 146, 149, 149, 156, 158, 164, 164, 168, 171, 171, 172, 177, 179, 181, 181, 183, 184, 198, 203, 209, 210, 217, 221, 221, 226, 227, 235, 236, 236, 236, 239, 246, 253, 281, 285, 314, 317, 319, 326, 326, 327, 350, 351, 357, 357, 357, 360, 375, 375, 378, 378, 390, 393], "q = (1/2, 0, 1/2)": [23, 30, 31, 45, 46, 48, 56, 66, 71, 77, 83, 87, 121, 129, 132, 134, 139, 140, 146, 147, 147, 149, 157, 160, 164, 165, 167, 170, 174, 174, 176, 178, 179, 181, 182, 182, 198, 204, 208, 210, 217, 219, 224, 226, 227, 235, 236, 236, 236, 239, 246, 253, 281, 285, 315, 315, 318, 326, 326, 326, 351, 353, 354, 356, 361, 361, 374, 374, 381, 381, 389, 390], "q = (0, 0, 3/2)": [27, 27, 28, 43, 51, 51, 61, 61, 72, 72, 87, 87, 121, 121, 125, 137, 137, 138, 146, 146, 151, 151, 158, 166, 166, 166, 170, 170, 174, 174, 176, 176, 176, 181, 184, 184, 197, 197, 208, 208, 219, 219, 224, 225, 228, 234, 234, 236, 236, 238, 238, 261, 278, 288, 314, 314, 324, 326, 326, 327, 350, 354, 356, 356, 358, 358, 376, 376, 378, 378, 393, 394]}, "dispersion_cm-1": {"(ζ, 0, 0)": {"ζ = 0": [0, 0, 0, 26, 61, 61, 66, 66, 75, 75, 77, 84, 125, 130, 130, 136, 136, 138, 144, 144, 151, 151, 159, 160, 166, 166, 167, 167, 170, 174, 177, 178, 181, 182, 182, 182, 197, 199, 208, 208, 218, 223, 224, 226, 228, 235, 235, 237, 237, 238, 238, 261, 278, 288, 313, 315, 320, 325, 325, 326, 351, 351, 356, 356, 360, 362, 375, 375, 379, 383, 387, 388], "ζ = 3/4*": [16, 26, 32, 42, 48, 50, 62, 62, 75, 76, 80, 87, 121, 126, 129, 136, 137, 139, 145, 146, 149, 151, 158, 162, 164, 165, 169, 169, 173, 174, 176, 178, 178, 181, 183, 183, 197, 200, 209, 209, 218, 220, 223, 226, 228, 235, 235, 236, 236, 239, 241, 258, 279, 287, 314, 315, 322, 326, 326, 326, 350, 353, 355, 357, 359, 360, 374, 376, 378, 380, 390, 394], "ζ = 3/2": [15, 22, 30, 44, 53, 53, 61, 65, 69, 79, 82, 82, 126, 129, 131, 135, 138, 138, 146, 146, 149, 149, 156, 158, 164, 164, 168, 171, 171, 172, 177, 179, 181, 181, 183, 184, 198, 203, 209, 210, 217, 221, 221, 226, 227, 235, 236, 236, 236, 239, 246, 253, 281, 285, 314, 317, 319, 326, 326, 327, 350, 351, 357, 357, 357, 360, 375, 375, 378, 378, 390, 393]}, "(ζ, ζ, 0)": {"ζ = 0": [0, 0, 0, 26, 61, 61, 66, 66, 75, 75, 77, 84, 125, 130, 130, 136, 136, 138, 144, 144, 151, 151, 159, 160, 166, 166, 167, 167, 170, 174, 177, 178, 181, 182, 182, 182, 197, 199, 208, 208, 218, 223, 224, 226, 228, 235, 235, 237, 237, 238, 238, 261, 278, 288, 313, 315, 320, 325, 325, 326, 351, 351, 356, 356, 360, 362, 375, 375, 379, 383, 387, 388], "ζ = 1/3*": [25, 27, 34, 41, 44, 54, 60, 67, 67, 78, 81, 87, 124, 130, 130, 136, 138, 139, 146, 146, 148, 149, 157, 157, 164, 165, 167, 170, 172, 175, 175, 179, 179, 181, 182, 184, 198, 205, 206, 211, 217, 221, 222, 227, 227, 235, 236, 236, 237, 239, 249, 250, 283, 283, 314, 317, 318, 326, 326, 326, 351, 351, 356, 356, 359, 361, 373, 376, 378, 381, 389, 391], "ζ = 1/2": [15, 22, 30, 44, 53, 53, 61, 65, 69, 79, 82, 82, 126, 129, 131, 135, 138, 138, 146, 146, 149, 149, 156, 158, 164, 164, 168, 171, 171, 172, 177, 179, 181, 181, 183, 184, 198, 203, 209, 210, 217, 221, 221, 226, 227, 235, 236, 236, 236, 239, 246, 253, 281, 285, 314, 317, 319, 326, 326, 327, 350, 351, 357, 357, 357, 360, 375, 375, 378, 378, 390, 393]}, "(0, 0, ζ)": {"ζ = 0": [0, 0, 0, 26, 61, 61, 66, 66, 75, 75, 77, 84, 125, 130, 130, 136, 136, 138, 144, 144, 151, 151, 159, 160, 166, 166, 167, 167, 170, 174, 177, 178, 181, 181, 182, 182, 197, 197, 208, 208, 218, 218, 224, 226, 228, 235, 235, 237, 237, 238, 238, 261, 278, 289, 315, 315, 325, 325, 326, 326, 351, 353, 356, 356, 360, 360, 375, 375, 379, 379, 387, 399], "ζ = 3/4*": [13, 18, 18, 34, 55, 55, 65, 65, 73, 79, 81, 81, 125, 125, 125, 137, 137, 138, 145, 145, 151, 151, 159, 162, 166, 166, 170, 170, 171, 173, 176, 179, 179, 180, 183, 183, 197, 197, 208, 208, 219, 219, 224, 226, 228, 235, 235, 236, 236, 238, 238, 261, 279, 288, 314, 314, 325, 326, 326, 327, 351, 354, 356, 356, 359, 359, 376, 376, 379, 379, 390, 397], "ζ = 3/2": [27, 27, 28, 43, 51, 51, 61, 61, 72, 72, 87, 87, 121, 121, 125, 137, 137, 138, 146, 146, 151, 151, 158, 166, 166, 166, 170, 170, 174, 174, 176, 176, 176, 181, 184, 184, 197, 197, 208, 208, 219, 219, 224, 225, 228, 234, 234, 236, 236, 238, 238, 261, 278, 288, 314, 314, 324, 326, 326, 327, 350, 354, 356, 356, 358, 358, 376, 376, 378, 378, 393, 394]}}, "density_of_states": {"bin_width_cm-1": 20, "percent_of_modes": [1, 3, 4, 5, 3, 0, 8, 8, 13, 6, 6, 12, 3, 1, 2, 4, 5, 7, 6, 4]}, "mean_frequency_cm-1": 208, "mean_frequency_by_element_cm-1": {"Re": 180, "Cl": 217}, "debye_temperature_of_the_mean_frequency_K": 399, "widest_gap_cm-1": 33, "branch_groups": [{"branches": 12, "range_cm-1": [0, 88], "kinetic_energy_percent": {"Cl": 53, "Re": 47}}, {"branches": 24, "range_cm-1": [121, 184], "kinetic_energy_percent": {"Cl": 85, "Re": 15}}, {"branches": 9, "range_cm-1": [197, 228], "kinetic_energy_percent": {"Cl": 69, "Re": 31}}, {"branches": 7, "range_cm-1": [234, 261], "kinetic_energy_percent": {"Cl": 76, "Re": 24}}, {"branches": 2, "range_cm-1": [278, 289], "kinetic_energy_percent": {"Re": 89, "Cl": 11}}, {"branches": 6, "range_cm-1": [313, 327], "kinetic_energy_percent": {"Cl": 88, "Re": 12}}, {"branches": 6, "range_cm-1": [350, 362], "kinetic_energy_percent": {"Cl": 86, "Re": 14}}, {"branches": 6, "range_cm-1": [373, 399], "kinetic_energy_percent": {"Cl": 85, "Re": 15}}], "zero_point_energy_meV_per_atom": 38.7, "vibrational_free_energy_meV_per_atom": {"50 K": 38, "100 K": 34, "200 K": 17, "298 K": -9, "600 K": -134, "1000 K": -357}, "vibrational_entropy_J_per_K_mol_atoms": {"50 K": 3.8, "100 K": 10.2, "200 K": 21.9, "298 K": 30.5, "600 K": 47.1, "1000 K": 59.6}, "isochoric_heat_capacity_J_per_K_mol_atoms": {"50 K": 5.7, "100 K": 13.1, "200 K": 20.3, "298 K": 22.6, "600 K": 24.3, "1000 K": 24.7}, "isochoric_specific_heat_at_298_K_J_per_g_K": 0.309, "mean_on_site_force_constant_N_per_m": {"Re": 483, "Cl": 119}, "rms_displacement_along_one_axis_at_298_K_Å": null, "rms_displacement_along_one_axis_at_0_K_Å": null, "rms_displacement_by_axis_at_298_K_Å": null}, "measured": ["Measured: heat capacity 92.4 J/(mol K), or 23.1 J/(K·mol of atoms) (298 K).", "Measured: heat capacity 92.4 J/(mol K) (298 K).", "Measured: standard entropy 123.8 J/(mol K), or 30.95 J/(K·mol of atoms) (298.15 K).", "Measured: standard entropy 123.9 J/(mol K), or 30.98 J/(K·mol of atoms) (298 K).", "Measured: standard entropy 123.8 J/(mol K) (298.15 K)."], "structure": {"cell": {"a": 10.215, "c": 20.3}, "sites": [["Re", "18h", 0.0787, 0.9213, 0.2742], ["Cl", "18h", 0.1059, 0.8941, 0.1657], ["Cl", "18h", 0.1059, 0.8941, 0.3887], ["Cl", "18h", 0.1569, 0.8431, 0.7235]], "relaxed_in": "r²SCAN+rVV10", "starting_structure": "a measured one from the Crystallography Open Database"}, "ground_state": {"method": "r²SCAN+rVV10", "program": "dft", "energy_above_hull_meV_per_atom": 0, "magnetic_order": "none"}, "notes_on_the_results": {"notes": ["No mode is imaginary at the wavevectors that were calculated. Between them the interpolation dips to 4i cm⁻¹ in a few modes, which is probably its own error.", "The zone's boundary is listed only where a wave doubles the cell. The softest mode there has 59% of its kinetic energy on Re and 41% on Cl. Cl moves furthest.", "The displacements are unsettled and may be far off, and the sums at 50 to 200 K are less sure than the rest, since they rest on the longest waves, which the interpolation makes too soft.", "The dispersion's lines are in the reciprocal axes of the conventional cell, and run from Γ up to the wave that doubles the primitive cell. A point with * is interpolated, which is least sure for the lowest branches, and can make a real mode imaginary. At ζ = 0 the longitudinal modes have their shift for that direction. Here the interpolation may well make the lowest modes too soft.", "The remaining notes are on the crystal's structure and ground state.", "At its size, the gap in r²SCAN+rVV10 is typically 20 to 40% too narrow, by our tests, and can be under half the real one."]}, "run_times": {"this_property": ["r²SCAN+rVV10 single point, 67 runs: from 13 s (24 atoms, 4×4×4 k-mesh) to 68 s (48 atoms, 32 k-points) on 16 vCPUs, summing to 45 min.", "r²SCAN DFPT permittivity and Born charges with their ground state (24 atoms, 50 k-points, further k-points of its own for the field's response): 23 s on 16 vCPUs (AMD EPYC).", "phonopy, phonon spectrum and thermal properties from given force constants (24 atoms): 3 s on 4 vCPUs (AMD EPYC).", "phonopy, phonon density of states from given force constants (24 atoms): 2 s on 4 vCPUs (AMD EPYC).", "phonopy, phonon dispersion from given force constants (24 atoms): 2 s on 4 vCPUs (AMD EPYC).", "Together these used 12 vCPU-hours."]}}